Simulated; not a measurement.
{"formula": "NaErS2", "space_group": "R-3m", "property": "point defect", "of": {"defect": "Na vacancy"}, "method": {"name": "r²SCAN supercell at one k-point, searched from several starting structures in PBEsol, corrected for its size, and set against HSE06's band edges", "program": "VASP 6.6.1, with our DFT code for the band edges and the permittivity, and pydefect 0.10.1 for the correction", "known_error": "This sort of defect wasn't checked systematically, but donors' levels deeper than 0.1 eV were 0.4 eV from measured ones on average, and anion vacancies' 0.6 eV, and localised holes were up to 0.8 eV too deep; formation energies were 0.5 eV off for Schottky and Frenkel pairs, nearly all in halides, and a like calculation of neutral oxygen vacancies was 0.8 eV off."}, "notes": ["Charges from +1 to −1 were calculated, in a supercell of 48 atoms whose images lie 10.5 Å apart. There, at one mean-value k-point, away from Γ, VASP relaxed eight defect structures with PBEsol, and then, with r²SCAN, the best at each charge that the defect held. A relaxation stops, often at its first step in the second functional, once it is predicted to gain under 4 meV more in the first or 8 meV in the second, and that gain is counted. One that runs out of steps may have up to 50 meV left. The size correction (after Kumagai and Oba) uses a static permittivity of 8.4 to 14.3 by axis.", "Aligned by the mean electrostatic potential, HSE06's valence-band top lies 0.37 eV below r²SCAN's, and its conduction-band bottom 0.16 eV above r²SCAN's, whose gap is 2.72 eV with the supercell's settings. The 4f electrons of Er are held in the core, so any band edge, level or trapping that they would bring is left out. Unless it is said below, a deep level stays put while those edges move, so its depth changes by that edge's shift.", "The remaining notes are on the crystal's structure and ground state.", "Er is calculated as trivalent, with its 4f electrons held in the core, so their moment and levels are left out. Its PAW file is pslibrary's, regenerated with an added f projector that was set by agreement with VASP.", "The gap in r²SCAN is usually too narrow, but the 4f levels that are left out, above all Pr's and Tb's, can really lie inside a wide gap, and make the real one narrower still."], "caution": "Some of these results are doubtful; see the notes after them.", "values": {"host_band_gap_eV": 3.25, "stable_charges": [1, 0, -1], "further_charges_may_be_stable": true, "transition_levels": [{"charges": "+1/0", "above_valence_band_eV": null, "below_conduction_band_eV": null}, {"charges": "0/-1", "above_valence_band_eV": 0.3, "below_conduction_band_eV": 2.95}], "formation_energy_with_fermi_level_at_valence_band_top_eV": {"+1": 1.42, "0": 1.49, "-1": 1.8}, "formation_energy_with_fermi_level_in_mid_gap_eV": 0.17, "growth_for_these_energies": {"favours_the_defect": "most", "chemical_potentials_from_elements_at_0_K_eV": {"Na": -2.6}, "in_equilibrium_with": ["elemental S", "solid Er₂S₃ (structure by analogy)"]}, "opposite_growth": {"chemical_potentials_from_elements_at_0_K_eV": {"Na": 0.0}, "in_equilibrium_with": ["elemental Na"], "adds_to_formation_energy_eV": 2.6}, "unpaired_electrons": {"+1": 0, "0": 1, "-1": 0}}, "structure": {"cell": {"a": 3.931, "c": 19.821}, "sites": [["Na", "3a", 0, 0, 0], ["Er", "3b", 0, 0, 0.5], ["S", "6c", 0, 0, 0.2421]], "relaxed_in": "r²SCAN", "starting_structure": "a measured one from the Crystallography Open Database"}, "ground_state": {"method": "r²SCAN", "program": "our DFT code", "energy_above_hull_meV_per_atom": 0, "magnetic_order_without_4f_moments": "none"}, "notes_on_the_results": {"notes": ["The level (+1/0) isn't settled, since if the localised hole comes out too deep, it comes out too near the valence band. The crossing (+1/−1) doesn't depend on that, and lies 0.19 eV above the valence-band top. At the level (0/−1) the hole is localised on a single S (one with 3 Er and 2 Na neighbours), though it is at the point of spreading. Its energy is taken from the orbital that it empties, in the distorted cell with that orbital filled, since r²SCAN would spread it out, and moves with the valence-band top from r²SCAN to HSE06. In our tests holes that spread this far over their neighbours came out 0.2 to 0.3 eV too deep in a cell of the usual size. So this acceptor may really be shallow.", "At a charge of −1, its 6 nearest S (at first 2.90 Å away) move about 0.05 Å outwards. At a charge of +1, one S atom nearby moves 1.0 Å towards the site, and then has 1 S at 2.11 Å, while one other S atom moves 1.0 Å towards the site. At a charge of 0 the defect has the localised hole. 42% of its orbital is on one S, with 21% in all on two more S nearby. The first S's 3 bonds to Er, of 2.68 Å, lengthen by 0.06 Å, and its 2 bonds to Na, of 2.87 Å, lengthen by between 0.19 and 0.26 Å.", "The following capture's numbers are only for information, and aren't settled, since the carrier is loosely trapped, and in GaN such a one's emission came out 0.8 eV too low. At a charge of 0 the defect can capture an electron from the conduction-band bottom, which frees 2.95 eV. The atoms then move, by 3.6 amu^½ Å in mass-weighted distance, and give 0.71 eV to phonons, so the emission peaks at 2.24 eV. Of that relaxation, 0.24 eV is the correction for the cell's size, mostly for the ions' polarisation beyond it. The motion and its forces are only those within the cell. By the forces that set off that motion, the phonons' mean energy is 24 meV, and so the Huang–Rhys factor is 30. That makes the band 0.31 eV wide at half its height in the cold, and 0.47 eV at 300 K. The two states' parabolas cross 1.8 eV up, which is the classical barrier to capture without light. Any error in HSE06's gap passes into these energies.", "With the Fermi level at the valence-band top, Er on Na's site and a distant vacancy of Er together cost 1.9 eV less, so there this vacancy may turn into such a pair.", "These numbers aren't settled, and are only for information. Counted from the valence-band top, the runs put the level (+1/0) at 0.08 eV.", "With the Fermi level less than 1.46 eV below the conduction-band bottom its energy is below zero, so it would form until it had pushed the Fermi level back.", "The charge 0 is stable by only 0.11 eV, which is within this method's error, so it may not be stable at all. Only the nearest neighbours are listed, so longer bonds may be left out. HSE06 often makes so wide a gap too narrow, by a few tenths of an eV or, in the widest, by over 2 eV, so levels may lie further from one edge or both than is given, and one just inside the true gap may be missed. The edges' error also passes into the formation energies of charged states, and of those with a shallow or localised carrier.", "The remaining notes are on the crystal's structure and ground state.", "Learned potentials relaxed some other structures of this formula and put them higher, and DFT didn't calculate them, so one may still be lower."]}, "run_times": {"this_property": ["Our DFT code, r²SCAN single point (4 atoms, 108 k-points): 6 s on 4 vCPUs (Intel Xeon).", "Our DFT code, HSE06 single point with band energies (4 atoms, 108 k-points, bands at 1 k-point): 15 s on 16 vCPUs (Intel Xeon).", "Our DFT code, r²SCAN single point with band energies (4 atoms, 256 k-points, bands at 4 k-points): 7 s on 4 vCPUs (Intel Xeon).", "Our DFT code, r²SCAN DFPT Γ-point phonons, permittivity and Born charges with their ground state (4 atoms, 108 k-points, 256-point k-mesh for the field's response in a reduced basis, 400-point k-mesh for the sum of the electric susceptibility): 86 s on 4 vCPUs (AMD EPYC).", "pydefect, finite-size charge corrections, 11 runs: 2 to 3 s each on 4 vCPUs, summing to 25 s.", "Its runs, timed or not, include those on the perfect crystal, and any on an element, but not those behind its hull of competing phases."]}}